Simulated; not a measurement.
{"material": "amorphous Si₃N₄", "defect": "Zr in place of Si", "method": "These results are calculated by density functional theory, in the hybrid HSE06 unless a key names another functional. The film is modelled by 6 periodic cells, with no surface, which were chosen from 32 for a low energy, a wide gap and few dangling bonds. First learned NEP potentials quenched them from the melt at about 20 K/ps and a chosen density, with springs against gas molecules, and the learned PET-MAD-S 1.6 annealed those. r²SCAN then aged each by keeping whichever of over 100 local disturbances lowered it, and r²SCAN+rVV10 relaxed it to zero stress. Plain r²SCAN then relaxed its atoms once more. Each site is a random Si atom of a cell. The film only relaxes about the defect, and isn't melted or annealed with it, so an impurity that was there during growth may be bonded otherwise. Our plane-wave PAW DFT code relaxed each charge at fixed volume and spin, first in r²SCAN (500 eV) from distorted starts and from the neighbouring charges' structures, and then in HSE06 (450 eV) from the best of those, at Γ. Spin–orbit coupling and zero-point motion are left out. Charged cells have Kumagai and Oba's correction, and vertical levels that of Gake et al., both in our own code, with the film's dielectric constants from perturbation theory in r²SCAN, at Γ in one to three of its cells.", "known_error": "In our tests, mostly on vacancies, H and main-group guests in oxides and nitrides, a site's thermodynamic level in HSE06 moved by 0.05 eV in VASP at the same structures (root mean square), by 0.2 in a cell four times as large, and by 0.2 with 60% more starts, which moved a mean of six sites by 0.1. Most hardly moved, and a few by 1 eV or more. Those starts moved HSE06's vertical levels by 0.4 eV, and formation energies in both HSE06 and r²SCAN by 0.2, apart from two sites in Si₃N₄. Where we compared them, HSE06's gaps of such cells lay from about 1.5 eV under measured ones (SiO₂ and AlN) to about 1 over (Nb₂O₅), so whether a level near an edge is in a real film's gap isn't settled.", "check_against_measurements": "We found no measured level of an identified defect in an amorphous nitride. In HSE06, eleven vertical levels in amorphous oxides were 0.9 eV from measured absorption, photoemission and detrapping energies (root mean square), which misses our bar of 0.6, though an absorption also has the attraction that these leave out. The error in a change was 1.2 eV, against 2.1 for predicting none. HSE06's thermodynamic levels in two silicate glasses failed against redox potentials in melts: under 80% of pairs were in order, and changes were worse than predicting none. A melt compensates each charge and these cells don't, and the errors follow the defect's charge, by about 1 eV for each unit.", "definitions": "A level is the Fermi level at which two relaxed charges are equal in energy, whatever barrier lies between them. A vertical level keeps the atoms of its first charge, and has no attraction between electron and hole. Each method's edges are its own highest filled and lowest empty levels of the same cell with nothing added. They can be tail states, and they and the film's own traps can lie on the miscoordinated atoms that a fast quench leaves. U is the level at which a charge gains an electron less that at which it loses one. It is given only at sites where every carrier is on or beside the defect, and the spin on the Zr changes in both steps with no bond between anions made or broken, so its mean needn't be the difference of the mean levels. A carrier counts as spread if under about half of it lies in a sphere of 15 atoms' volume. So small a cell can't hold a shallow, hydrogen-like state. A state with no unpaired electron is spin-restricted. Each method has its own state of each charge, which is the lowest that it found, except that one with a spread carrier has to be 0.7 eV lower to count, and one with a carrier trapped elsewhere 0.5 eV. Charges that weren't tried can be lower, as the film itself can trap further carriers. A bond is any contact within 0.45 Å of the covalent radii's sum that no third atom bridges at over 80°. Formation energies have the Fermi level at the method's own valence edge, and exchange atoms with ω-Zr and Si. They leave out what the glass itself gained, where undoing the defect shows a gain. If the Zr held all the change, its formal valence would be the charge plus 4. An atom's spin or share is that in its Voronoi cell.", "charges_tried": ["+1", "0", "−1"], "site": "6 of 6", "place_angstrom": [7.93, 8.29, 7.11], "bonds_of_the_Si_that_was_there_in_r2scan": "N at 1.69, N at 1.73, N at 1.73, N at 1.87 Å", "the_host_cells_atoms_by_number_of_bonds_in_r2scan": {"N": {"2": 1, "3": 60, "4": 3}, "Si": {"4": 46, "5": 2}}, "structure_before_relaxing_made_from_the_r2scan_host": {"lattice_angstrom": [[10.866, -0.088, 0.295], [-0.088, 10.494, 0.04], [0.295, 0.04, 10.724]], "positions_angstrom": {"N1": [0.56, 8.47, 8.02], "N2": [6.77, 1.31, 4.65], "N3": [5.46, 4.02, 6.15], "N4": [11.08, 0.32, 6.67], "N5": [6.6, 5.44, 7.87], "N6": [0.58, 2.93, 6.94], "N7": [1.44, 10.17, 0.39], "N8": [7.88, 6.0, 10.3], "N9": [8.5, 2.17, 2.71], "N10": [9.16, 0.1, 4.57], "N11": [7.4, 5.54, 5.11], "N12": [8.8, 4.0, 6.97], "N13": [10.14, 1.67, 0.5], "N14": [2.56, 9.46, 6.2], "N15": [0.53, 8.18, 5.36], "N16": [10.78, 8.97, 2.85], "N17": [2.85, 3.93, 5.92], "N18": [7.27, 5.29, 2.46], "N19": [3.77, 9.6, 8.88], "N20": [6.74, 8.08, 8.52], "N21": [9.9, 2.83, 4.82], "N22": [2.49, 5.02, 10.79], "N23": [3.82, 8.86, 0.98], "N24": [2.73, 0.16, 2.77], "N25": [8.17, 10.1, 2.03], "N26": [4.64, 6.51, 2.17], "N27": [5.17, 9.72, 3.69], "N28": [9.37, 2.07, 8.68], "N29": [5.74, 4.02, 1.01], "N30": [5.74, 1.39, 2.04], "N31": [5.2, 10.49, 7.02], "N32": [3.22, 2.82, 1.86], "N33": [2.08, 2.42, 10.16], "N34": [2.97, 1.57, 7.5], "N35": [4.16, 4.04, 8.75], "N36": [0.48, 3.46, 2.01], "N37": [10.99, 0.88, 2.86], "N38": [0.36, 0.39, 8.91], "N39": [8.87, 3.8, 0.54], "N40": [10.94, 6.4, 10.22], "N41": [3.0, 8.14, 3.52], "N42": [2.31, 6.0, 8.01], "N43": [2.71, 6.46, 5.18], "N44": [4.73, 4.79, 3.91], "N45": [5.19, 7.09, 4.96], "N46": [8.89, 6.88, 6.83], "N47": [2.33, 7.55, 10.11], "N48": [9.02, 7.32, 1.6], "N49": [9.65, 6.61, 4.09], "N50": [7.03, 9.1, 5.88], "N51": [7.68, 1.71, 10.8], "N52": [6.64, 2.66, 8.36], "N53": [9.05, 9.47, 7.54], "N54": [0.88, 6.53, 1.98], "N55": [0.31, 5.39, 5.89], "N56": [9.08, 8.6, 9.98], "N57": [6.46, 8.27, 0.68], "N58": [6.57, 10.36, 9.38], "N59": [4.82, 1.87, 10.21], "N60": [4.96, 6.52, 9.99], "N61": [7.26, 7.85, 3.43], "N62": [4.25, 1.96, 4.33], "N63": [1.7, 2.18, 4.42], "N64": [8.2, 1.24, 6.52], "Si65": [0.89, 9.34, 6.56], "Si66": [2.95, 9.13, 10.43], "Si67": [10.32, 6.74, 5.67], "Si68": [1.88, 3.47, 0.88], "Si69": [6.73, 0.32, 6.06], "Si70": [2.07, 5.41, 6.33], "Si71": [3.76, 9.37, 2.68], "Si72": [5.75, 5.49, 5.22], "Si73": [10.85, 1.45, 8.01], "Si74": [4.27, 3.53, 5.05], "Si75": [6.41, 1.53, 9.67], "Si76": [9.79, 2.87, 1.7], "Si77": [5.62, 3.99, 7.84], "Si78": [1.17, 6.35, 0.41], "Si79": [3.48, 2.45, 9.13], "Si80": [1.11, 10.22, 2.11], "Si81": [9.62, 10.22, 3.07], "Si82": [3.46, 5.54, 9.41], "Si83": [9.39, 6.96, 10.65], "Si84": [1.24, 7.14, 8.8], "Si85": [5.44, 9.52, 8.44], "Si86": [6.53, 6.42, 9.26], "Si87": [8.01, 6.3, 3.68], "Si88": [8.48, 1.75, 4.43], "Si89": [5.54, 5.07, 2.37], "Si90": [2.92, 1.78, 3.28], "Si91": [7.44, 4.7, 0.83], "Si92": [7.69, 8.43, 1.91], "Si93": [6.12, 8.46, 4.52], "Si94": [4.84, 7.47, 0.77], "Si95": [11.19, 2.34, 3.77], "Si96": [7.95, 5.44, 6.74], "Si97": [9.18, 2.37, 10.31], "Si98": [10.43, 7.3, 2.68], "Si99": [4.79, 2.54, 1.08], "Si100": [10.35, 3.78, 6.24], "Si101": [3.87, 6.66, 3.83], "Si102": [8.17, 2.56, 7.61], "Si103": [7.41, 8.99, 9.97], "Si104": [7.45, 1.14, 1.7], "Si105": [10.16, 9.35, 8.9], "Si106": [2.25, 8.09, 5.03], "Si107": [3.48, 10.44, 7.3], "Si108": [5.49, 0.96, 3.66], "Si109": [2.04, 2.47, 6.17], "Si110": [0.99, 1.05, 10.33], "Si111": [9.46, 0.06, 6.2], "Zr112": [7.93, 8.29, 7.11]}}, "gap_in_hse06_ev": 3.91, "gap_in_r2scan_ev": 3.02, "levels": [{"charges": "+1/0", "above_valence_edge_in_hse06_ev": 0.24, "below_conduction_edge_in_hse06_ev": 3.67, "above_valence_edge_in_r2scan_ev": -0.25, "notes_on_hse06": ["Here a carrier lies mainly on the film's atoms beyond the defect's first neighbours at charge +1, in a trap that the film has anyway or that the defect made."]}, {"charges": "0/−1", "above_valence_edge_in_hse06_ev": 3.26, "below_conduction_edge_in_hse06_ev": 0.66, "above_valence_edge_in_r2scan_ev": 2.63}], "vertical_levels": [{"from_charge": "0", "to_charge": "−1", "above_valence_edge_in_hse06_ev": 3.97, "below_conduction_edge_in_hse06_ev": -0.06, "notes_on_hse06": ["Here it lies within the conduction band."]}, {"from_charge": "−1", "to_charge": "0", "above_valence_edge_in_hse06_ev": 2.36, "below_conduction_edge_in_hse06_ev": 1.55}], "states_in_hse06": [{"charge": "+1", "unpaired_electrons": 1, "carriers": "some trapped elsewhere in the film", "lowest_of_the_charges_tried_at_fermi_levels": "below 0.24 eV", "formation_energy_in_r2scan_ev": 0.31, "correction_included_in_hse06_ev": 0.42, "bonds_of_the_added_Zr": "N at 1.97, N at 1.99, N at 2.04, N at 2.14, N at 2.87 Å", "atoms_with_most_spin": [{"atom": "N54", "spin": 0.77, "from_the_added_atom_angstrom": 6.4, "bonds": "Si at 1.68, Si at 1.70 Å"}], "unpaired_electrons_tried_in_either_method": [1], "starts": {"HSE06": 3, "r²SCAN": 14}, "largest_force_ev_per_angstrom": 0.013, "relaxed_positions_of_atoms_that_moved_over_0.15_angstrom": {"N11": [7.42, 5.73, 5.22], "N20": [6.46, 8.1, 8.76], "N46": [9.21, 6.62, 6.87], "N50": [6.92, 9.25, 5.71], "N55": [0.44, 5.24, 5.77], "Si67": [10.44, 6.6, 5.65], "Si96": [8.09, 5.35, 6.77], "Zr112": [7.74, 8.03, 7.05]}}, {"charge": "0", "unpaired_electrons": 0, "lowest_of_the_charges_tried_at_fermi_levels": "above 0.24 eV and below 3.26 eV", "formation_energy_in_r2scan_ev": 0.06, "bonds_of_the_added_Zr": "N at 1.97, N at 1.99, N at 2.04, N at 2.13, N at 2.86, N at 2.91 Å", "unpaired_electrons_tried_in_either_method": [0], "starts": {"HSE06": 1, "r²SCAN": 7}, "largest_force_ev_per_angstrom": 0.01, "relaxed_positions_of_atoms_that_moved_over_0.15_angstrom": {"N11": [7.42, 5.76, 5.23], "N20": [6.47, 8.1, 8.75], "N46": [9.21, 6.61, 6.88], "N50": [6.91, 9.26, 5.71], "N55": [0.43, 5.24, 5.76], "Si67": [10.43, 6.61, 5.64], "Si96": [8.09, 5.35, 6.76], "Zr112": [7.74, 8.02, 7.03]}}, {"charge": "−1", "unpaired_electrons": 1, "carriers": "on or beside the defect", "lowest_of_the_charges_tried_at_fermi_levels": "above 3.26 eV", "formation_energy_in_r2scan_ev": 2.7, "correction_included_in_hse06_ev": 0.03, "bonds_of_the_added_Zr": "N at 2.03, N at 2.04, N at 2.07, N at 2.21, N at 2.76 Å", "atoms_with_most_spin": [{"atom": "Zr112", "spin": 0.56}, {"atom": "Si96", "spin": 0.11, "from_the_added_atom_angstrom": 2.6, "bonds": "N at 1.68, N at 1.70, N at 1.75, N at 1.82 Å"}], "unpaired_electrons_tried_in_either_method": [1], "starts": {"HSE06": 1, "r²SCAN": 8}, "largest_force_ev_per_angstrom": 0.016, "relaxed_positions_of_atoms_that_moved_over_0.15_angstrom": {"N11": [7.43, 5.82, 5.31], "N20": [6.48, 8.08, 8.71], "N46": [9.33, 6.62, 6.9], "N50": [6.88, 9.32, 5.66], "N55": [0.47, 5.22, 5.72], "Si67": [10.47, 6.61, 5.64], "Si96": [8.1, 5.44, 6.88], "Zr112": [7.8, 8.02, 6.94]}}]}